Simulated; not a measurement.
{"formula": "Sr2Si2Se5", "space_group": "P2_1/c", "property": "point defect", "of": {"defect": "S on Se's site", "site": ["Se", "4e", 0.0937, 0.0845, 0.9386]}, "method": {"name": "r²SCAN+rVV10 supercell at one k-point, searched from several starting structures in PBEsol, corrected for its size, and set against HSE06's band edges", "program": "VASP 6.6.1, with our DFT code for the band edges and the permittivity, and pydefect 0.10.1 for the correction"}, "notes": ["An electron that might trap itself beside it wasn't sought. Only the nearest neighbours are listed, so longer bonds may be left out. HSE06 often makes so wide a gap too narrow, by a few tenths of an eV or, in the widest, by over 2 eV, so levels may lie further from one edge or both than is given, and one just inside the true gap may be missed. The edges' error also passes into the formation energies of charged states, and of those with a shallow or localised carrier.", "The remaining notes are on the crystal's structure and ground state.", "The gap in r²SCAN+rVV10 is typically 20 to 30% too narrow, by our tests."], "caution": "Some of these results are doubtful; see the notes after them.", "structure": {"cell": {"a": 8.367, "b": 12.18, "c": 12.033, "beta": 130.97}, "sites": [["Sr", "4e", 0.0165, 0.1614, 0.4681], ["Sr", "4e", 0.4546, 0.6987, 0.521], ["Si", "4e", 0.161, 0.0507, 0.1583], ["Si", "4e", 0.49, 0.0174, 0.6911], ["Se", "4e", 0.0735, 0.2001, 0.2193], ["Se", "4e", 0.0937, 0.0845, 0.9386], ["Se", "4e", 0.2602, 0.5557, 0.9646], ["Se", "4e", 0.3311, 0.5086, 0.2872], ["Se", "4e", 0.4732, 0.7055, 0.7935]], "relaxed_in": "r²SCAN+rVV10", "starting_structure": "a guess, made by putting other elements into another crystal's structure, and relaxing or resizing it with learned potentials"}, "values": {"host_band_gap_eV": 2.85, "stable_charges": [0], "further_charges_may_be_stable": true, "transition_levels": [], "formation_energy_with_fermi_level_at_valence_band_top_eV": {"0": 0.03}, "formation_energy_with_fermi_level_in_mid_gap_eV": 0.03, "growth_for_these_energies": {"favours_the_defect": "most", "chemical_potentials_from_elements_at_0_K_eV": {"S": -1.15, "Se": -0.76}, "in_equilibrium_with": ["elemental Si", "solid SiSe₂ (structure by analogy)", "solid Sr₂SiSe₂S₂ (structure by analogy)"]}}, "ground_state": {"method": "r²SCAN+rVV10", "program": "our DFT code", "energy_above_hull_meV_per_atom": 0, "magnetic_order": "none"}, "notes_on_the_results": {"notes": ["Charges from +2 to −2 were calculated, in a supercell of 72 atoms whose images lie 12.0 Å apart. There, at one mean-value k-point, away from Γ, VASP relaxed 18 defect structures with PBEsol, and then, with r²SCAN+rVV10, the best at each charge that the defect held. A relaxation stops, often at its first step in the second functional, once it is predicted to gain under 4 meV more in the first or 8 meV in the second, and that gain is counted. One that runs out of steps may have up to 50 meV left. The size correction (after Kumagai and Oba) uses a static permittivity of 10.3 to 12.6 by axis. Of three sites it is on the one that is lowest at a charge of 0, by 0.03 and 0.10 eV in PBEsol. Its other charges were started only there, and on another site its levels may differ. Of the five sites that Se has, only three were calculated.", "Aligned by the mean electrostatic potential, HSE06's valence-band top lies 0.31 eV below r²SCAN+rVV10's, and its conduction-band bottom 0.19 eV above r²SCAN+rVV10's, whose gap is 2.35 eV with the supercell's settings. Unless it is said below, a deep level stays put while those edges move, so its depth changes by that edge's shift.", "At a charge of 0, it has 2 Si at 2.18 to 2.21 Å, where Se had 2 Si at 2.31 to 2.35 Å. At a charge of −2, it has 1 Si at 2.09 Å, where Se had 2 Si at 2.31 to 2.35 Å (of which 1 Si is now 2.77 Å away), and lies 0.6 Å off the site. At a charge of +1 the defect has the localised hole. It is shared by two Se, which close from 3.75 to 3.25 Å and hold 36% of its orbital each.", "The following capture's numbers are only for information, and aren't settled, since the energy of one of its two charges isn't. At a charge of −2 the defect can capture a hole from the valence-band top, which frees 2.59 eV. The atoms then move, by 8.6 amu^½ Å in mass-weighted distance, and give 0.55 eV to phonons, so the emission peaks at 2.04 eV. Of that relaxation, 0.15 eV is the correction for the cell's size, mostly for the ions' polarisation beyond it. The motion and its forces are only those within the cell. By the forces that set off that motion, the phonons' mean energy is 25 meV, and so the Huang–Rhys factor is 22. That makes the band 0.28 eV wide at half its height in the cold, and 0.41 eV at 300 K. The two states' parabolas cross 1.9 eV up, which is the classical barrier to capture without light. Any error in HSE06's gap passes into these energies. This capture is at the level (−1/−2), 2.59 eV above the valence-band top and 0.26 eV below the conduction-band bottom. That isn't among the levels above, since the state at a charge of −1 misses being stable by 0.19 eV where it comes nearest. In that state, with one unpaired electron and 35% of the atoms' spin on two Si, it has 2 Si at 2.16 to 2.25 Å, where Se had 2 Si at 2.31 to 2.35 Å.", "At a charge of −2, but for the move of the conduction-band bottom to HSE06's, electrons are bound hardly more deeply than in the perfect crystal, if at all, and may lie on the host. So that charge isn't counted. A hole traps itself beside it by 0.21 eV, and in the perfect crystal by 0.20 eV, so the defect hardly binds it, and the energy and levels at a charge of +1 aren't counted. Whether a charge more negative than 0 is stable isn't known, since that turns on an energy that this method can't give.", "These numbers aren't settled, and are only for information. With the Fermi level at the valence-band top, the formation energy came out at −0.18 eV at a charge of +1, 2.99 eV at −1 and 5.58 eV at −2. A localised carrier's energy is from an orbital of the distorted cell without it, and moves with its band edge from r²SCAN to HSE06. Counted from the valence-band top, the runs put the level (+1/0) at 0.21 eV and the level (0/−2) at 2.77 eV."], "on_the_method": {"known_error": "This sort of defect wasn't checked systematically, but donors' levels deeper than 0.1 eV were 0.4 eV from measured ones on average, and anion vacancies' 0.6 eV; formation energies were 0.5 eV off for Schottky and Frenkel pairs, nearly all in halides, and a like calculation of neutral oxygen vacancies was 0.8 eV off."}}, "run_times": {"this_property": ["Our DFT code, r²SCAN single point (36 atoms, 12 k-points): 27 s on 4 vCPUs (AMD EPYC).", "Our DFT code, r²SCAN single point (36 atoms, 54 k-points): 24 s on 16 vCPUs (AMD EPYC).", "Our DFT code, r²SCAN single point with band energies, 4 runs (36 atoms): from 17 s (12 k-points, bands at 15 k-points) to 50 s (12 k-points, bands at 55 k-points) on 16 vCPUs, summing to 2.3 min.", "Our DFT code, HSE06 single point with band energies (36 atoms, 8 k-points, bands at 6 k-points): 12 min on 32 vCPUs (Intel Xeon).", "Our DFT code, r²SCAN DFPT Γ-point phonons, permittivity and Born charges with their ground state (36 atoms, 24 k-points, further k-points of its own for the field's response): 7.5 min on 16 vCPUs (Intel Xeon).", "pydefect, finite-size charge corrections, 29 runs: 2 to 4 s each on 4 vCPUs, summing to 68 s.", "Its runs, timed or not, include those on the perfect crystal, and any on an element, but not those behind its hull of competing phases."]}}